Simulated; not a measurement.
{"formula": "Zn5TeSe4", "space_group": "R3m", "property": "Raman spectrum", "method": {"name": "harmonic modes at Γ, from force constants, Born charges and Raman tensors by perturbation theory in r²SCAN, with Placzek's formula for a powder's areas at 532 nm and 300 K, off resonance", "program": "The DFT code, with our own scripts for the modes, their symmetries and their areas", "known_error": "In our tests on 40 insulators, half of 110 measured Raman lines were met within 1.4%, and nine in ten within 7%; the line of largest area was the one that is measured strongest in 8 of 10 crystals (whose spectra we took from memory), and no efficiency was set against a measured one."}, "notes": ["Strongest means of largest area. Widths aren't calculated, and a narrow line may stand taller.", "Only a few kinds of bond are examined in naming a mode's motion, so it may also stretch others.", "Polar modes are given at their transverse frequencies, with only the Raman area that is scattered within about 15 cm⁻¹ of those. Their longitudinal and oblique waves scatter at other frequencies, and are left out of the lines, the total and the shares.", "Stability away from Γ wasn't calculated.", "The values leave out spin–orbit coupling.", "The remaining notes are on the crystal's structure and ground state.", "With spin–orbit coupling a gap in r²SCAN is usually too narrow, so it needn't be nearer the real one than the gap without."], "caution": "Some of these results are doubtful; see the notes after them.", "values": {"lines_allowed_by_symmetry": 18, "strongest_line_cm-1": 239, "strongest_line_percent_of_area": 36, "strongest_line_efficiency_1e-9_per_cm_per_sr": 75, "total_efficiency_1e-9_per_cm_per_sr": 210, "lines": [{"frequency_cm-1": 35, "symmetry": "E", "area_percent_of_strongest": null, "kinetic_energy_and_motion": "Zn 42%, Te 34%, Se 25%"}, {"frequency_cm-1": 38, "symmetry": "E", "area_percent_of_strongest": null, "kinetic_energy_and_motion": "Se 49%, Zn 48%"}, {"frequency_cm-1": 50, "symmetry": "E", "area_percent_of_strongest": null, "kinetic_energy_and_motion": "Zn 49%, Se 40%"}, {"frequency_cm-1": 54, "symmetry": "E", "area_percent_of_strongest": "<1", "kinetic_energy_and_motion": "Zn 53%, Se 47%"}, {"frequency_cm-1": 86, "symmetry": "A1", "area_percent_of_strongest": 3, "kinetic_energy_and_motion": "Zn 40%, Te 30%, Se 30%"}, {"frequency_cm-1": 91, "symmetry": "A1", "area_percent_of_strongest": 41, "kinetic_energy_and_motion": "Se 52%, Zn 48%"}, {"frequency_cm-1": 150, "symmetry": "A1", "area_percent_of_strongest": 12, "kinetic_energy_and_motion": "Zn 46%, Se 35%, Te 19%"}, {"frequency_cm-1": 156, "symmetry": "A1", "area_percent_of_strongest": 61, "kinetic_energy_and_motion": "Zn 55%, Se 43%"}, {"frequency_cm-1": 191, "symmetry": "A1", "area_percent_of_strongest": 4, "kinetic_energy_and_motion": "Zn 63%, Te 25%; stretches Zn–Te"}, {"frequency_cm-1": 194, "symmetry": "E", "area_percent_of_strongest": 3, "kinetic_energy_and_motion": "Zn 52%, Se 48%; stretches Zn–Se"}, {"frequency_cm-1": 194, "symmetry": "E", "area_percent_of_strongest": 14, "kinetic_energy_and_motion": "Zn 53%, Se 46%; stretches Zn–Se"}, {"frequency_cm-1": 195, "symmetry": "E", "area_percent_of_strongest": 2, "kinetic_energy_and_motion": "Se 50%, Zn 49%; stretches Zn–Se"}, {"frequency_cm-1": 196, "symmetry": "E", "area_percent_of_strongest": "<1", "kinetic_energy_and_motion": "Se 52%, Zn 48%; stretches Zn–Se"}, {"frequency_cm-1": 199, "symmetry": "E", "area_percent_of_strongest": 8, "kinetic_energy_and_motion": "Zn 64%, Te 34%; stretches Zn–Te"}, {"frequency_cm-1": 208, "symmetry": "A1", "area_percent_of_strongest": 5, "kinetic_energy_and_motion": "Zn 54%, Se 43%; stretches Zn–Se"}, {"frequency_cm-1": 220, "symmetry": "A1", "area_percent_of_strongest": 20, "kinetic_energy_and_motion": "Se 55%, Zn 45%; stretches Zn–Se"}, {"frequency_cm-1": 232, "symmetry": "A1", "area_percent_of_strongest": 4, "kinetic_energy_and_motion": "Zn 52%, Se 46%; stretches Zn–Se"}, {"frequency_cm-1": 239, "symmetry": "A1", "area_percent_of_strongest": 100, "kinetic_energy_and_motion": "Zn 54%, Se 45%; stretches Zn–Se"}], "optical_modes_by_where_symmetry_allows_them": {"Raman and infrared": "9A1 + 9E"}, "mean_electronic_permittivity": 6.77}, "structure": {"cell": {"a": 4.072, "c": 49.845}, "sites": [["Zn", "3a", 0, 0, 0], ["Zn", "3a", 0, 0, 0.1946], ["Zn", "3a", 0, 0, 0.398], ["Zn", "3a", 0, 0, 0.593], ["Zn", "3a", 0, 0, 0.7963], ["Te", "3a", 0, 0, 0.6459], ["Se", "3a", 0, 0, 0.049], ["Se", "3a", 0, 0, 0.2439], ["Se", "3a", 0, 0, 0.4473], ["Se", "3a", 0, 0, 0.8456]], "relaxed_in": "r²SCAN", "starting_structure": "a calculated one from the Alexandria database"}, "ground_state": {"method": "r²SCAN", "program": "dft", "energy_above_hull_meV_per_atom": 20, "magnetic_order": "none"}, "notes_on_the_results": {"notes": ["Its lines under 50 cm⁻¹ aren't counted among the strongest, in the shares or in the efficiencies. They lie close to the laser's own line, and their areas go nearly as the inverse square of an unsure frequency. As calculated, and in percent of the strongest line above 50 cm⁻¹, those areas are 12 at 35, under 1 at 38 and 7 at 50 cm⁻¹.", "In the vibration at 239 cm⁻¹, with the largest move of an atom taken as 0.1 Å, the first-order changes of length include −0.13 to +0.19 Å for Zn–Se (2.44 to 2.48 Å long, and changing most at 2.44) and −0.05 to 0.00 Å for Zn–Te (2.57 to 2.64 Å long, and changing most at 2.57).", "For the three strongest lines above 50 cm⁻¹, the sites with at least 15% of the kinetic energy are: Zn1 (27%) and Se1 (26%) in the A1 line at 239 cm⁻¹; Zn1 (20%), Se1 (18%), Zn4 (17%) and Se3 (16%) in the A1 line at 156 cm⁻¹; Se2 (21%), Zn3 (18%), Zn2 (17%) and Se1 (16%) in the A1 line at 91 cm⁻¹. An element's sites are numbered in the structure's order.", "With a least direct gap of only 0.98 eV in r²SCAN, the Raman strengths are rough, and in our test a gap of 1.2 eV gave ZnO the wrong strongest line. They grow fast as a gap narrows, so any error in the gap shows in them, and a laser of 2.33 eV that is near the real gap, or above it, gives other strengths, by resonance.", "The remaining notes are on the crystal's structure and ground state.", "Without spin–orbit coupling, a narrow gap in r²SCAN of a compound of Sb, Te, Hg or Tl can be too wide as well as too narrow."]}, "run_times": {"this_property": ["r²SCAN DFPT Γ-point phonons, permittivity and Born charges with their ground state (10 atoms, 121 k-points, 289-point k-mesh for the density and further k-points of its own for the field's response): 2.3 min on 16 vCPUs (AMD EPYC).", "r²SCAN DFPT Raman tensors and χ⁽²⁾ with their ground state (10 atoms, 49 k-points, 1,323-point k-mesh for the density and further k-points of its own for the field's response): 7.3 min on 16 vCPUs (AMD EPYC).", "Together these used 2.6 vCPU-hours."]}}